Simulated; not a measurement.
{"formula": "C14H8CuF4N4O4", "space_group": "P-1", "property": "dielectric response", "method": {"name": "r²SCAN+rVV10 finite displacements for the vibrations and the Born charges, by forces and Berry phases, and HSE06 perturbation theory for the electronic permittivity, at 0 K, in its magnetic order", "program": "dft", "known_error": "In our tests of this method on magnetic insulators in which HSE06 gave a value, most of them with a U, the electronic permittivity was typically 5% from the measured one (12 crystals, whose mean errors reached 10%), and the static one typically 7% (15, many measured at room temperature, whose mean errors reached 21%), but no tested crystal was molecular or hydrogen-bonded or was made of layers or chains."}, "notes": ["Perturbation theory here doesn't take r²SCAN with spin, so the electronic permittivity is HSE06's, on the same structure.", "Harmonic stretches of bonds to H lie several per cent above the real ones.", "Any group that turns in the real crystal, and would add to the static permittivity, is held here in one orientation.", "The indices and the reflectance, at normal incidence, hold well below the gap and above the vibrations, and the polarisability is by Clausius and Mossotti's relation. A single permittivity is a mean over directions, and the single index and the reflectance follow from the mean electronic permittivity. The principal indices are listed lowest first, and the birefringence is their spread.", "Tensors have x along a and y in the plane of a and b, and a Born tensor is that of the atom at its site's listed position, with a row for each direction of the field. An element's sites are numbered in the structure's order.", "The listed frequencies are harmonic, at Γ and transverse, with each degenerate set given once. Stability away from Γ wasn't calculated.", "The remaining notes are on the crystal's structure and ground state.", "r²SCAN binds monovalent Cu in oxides too weakly against divalent Cu and the metal, by about 0.1 eV for each Cu atom in our test against measurement. So it makes Cu₂O unstable against CuO and Cu, though the real one is stable.", "Without a U, the gap in r²SCAN+rVV10 of a compound with moments on an open d shell can be several times too narrow.", "r²SCAN+rVV10 can choose the wrong magnetic order, or give one to a crystal that really has none."], "caution": "The crystal's structure or ground state is in some doubt; see the notes after the results.", "structure": {"cell": {"a": 7.016, "b": 7.125, "c": 7.538, "alpha": 85.08, "beta": 77.52, "gamma": 78.66}, "sites": [["Cu", "1a", 0, 0, 0], ["C", "2i", -0.0031, 0.2036, 0.6477], ["C", "2i", 0.1757, 0.2901, 0.0348], ["C", "2i", 0.2766, 0.8285, 0.434], ["C", "2i", 0.2784, 0.9043, 0.2614], ["C", "2i", 0.3399, 0.4022, 0.0157], ["C", "2i", 0.4256, 0.4798, 0.8494], ["C", "2i", 0.4175, 0.4248, 0.1655], ["O", "2i", 0.0201, 0.3347, 0.1482], ["O", "2i", 0.216, 0.1488, 0.9318], ["N", "2i", 0.1021, 0.7611, 0.4883], ["N", "2i", 0.106, 0.8839, 0.2115], ["H", "2i", 0.0511, 0.7051, 0.6159], ["H", "2i", 0.1396, 0.2404, 0.6425], ["H", "2i", 0.3837, 0.8134, 0.5195], ["H", "2i", 0.3923, 0.9667, 0.1703], ["F", "2i", 0.3584, 0.4636, 0.6997], ["F", "2i", 0.3422, 0.3502, 0.3295]], "relaxed_in": "r²SCAN+rVV10", "starting_structure": "a measured one from the Crystallography Open Database"}, "values": {"static_permittivity": 3.5, "electronic_permittivity": 2.62, "ionic_permittivity": 0.88, "refractive_index": 1.62, "principal_refractive_indices": [1.458, 1.657, 1.73], "birefringence": 0.272, "reflectance_below_the_gap": 0.056, "electronic_polarisability_Å3_per_formula_unit": 30.2, "static_permittivity_tensor": [[3.46, 0.6, 0], [0.6, 3.33, 0.03], [0, 0.03, 3.72]], "electronic_permittivity_tensor": [[2.8, 0.35, 0.01], [0.35, 2.33, -0.12], [0.01, -0.12, 2.73]], "born_charges_e": [{"site": "Cu", "mean": 1.63, "tensor": [[1.64, 0.59, 0.4], [0.58, 1.69, -0.46], [0.61, -0.31, 1.55]]}, {"site": "C1", "mean": 0.29, "tensor": [[-0.1, -0.09, 0.11], [0.08, 0.18, -0.22], [0.02, -0.24, 0.8]]}, {"site": "C2", "mean": 1.89, "tensor": [[2.12, 0.99, -0.26], [0.5, 2.22, 1.07], [-0.78, 0.75, 1.33]]}, {"site": "C3", "mean": 0.0, "tensor": [[0.06, 0.03, -0.02], [0.07, -0.09, -0.09], [-0.32, -0.21, 0.02]]}, {"site": "C4", "mean": -0.01, "tensor": [[0.14, 0.12, -0.08], [-0.03, -0.18, -0.07], [0.31, 0.06, 0]]}, {"site": "C5", "mean": -0.29, "tensor": [[-0.48, -0.25, -0.07], [-0.24, -0.26, -0.07], [0.11, -0.03, -0.14]]}, {"site": "C6", "mean": 0.71, "tensor": [[0.76, -0.02, 0.47], [0.07, 0.17, -0.02], [0.85, 0.34, 1.2]]}, {"site": "C7", "mean": 0.65, "tensor": [[0.28, 0.24, -0.06], [0.18, 0.32, -0.26], [-0.58, -0.63, 1.36]]}, {"site": "O1", "mean": -1.4, "tensor": [[-1.44, -0.24, 0.54], [0.05, -1.17, -0.25], [0.67, -0.12, -1.58]]}, {"site": "O2", "mean": -1.37, "tensor": [[-1.35, -0.8, -0.14], [-0.65, -1.8, -0.62], [0.01, -0.56, -0.96]]}, {"site": "N1", "mean": -0.59, "tensor": [[-0.18, 0.03, 0.03], [0.02, -0.36, 0.32], [0.12, 0.37, -1.22]]}, {"site": "N2", "mean": -0.5, "tensor": [[-0.25, 0.02, -0.12], [0.07, -0.39, 0.13], [-0.22, 0.17, -0.85]]}, {"site": "H1", "mean": 0.69, "tensor": [[0.29, 0, -0.29], [0, 0.43, -0.12], [-0.22, -0.26, 1.35]]}, {"site": "H2", "mean": 0.21, "tensor": [[0.21, 0.03, 0.04], [0.02, 0.21, 0.05], [0.07, 0.05, 0.23]]}, {"site": "H3", "mean": 0.17, "tensor": [[0.13, -0.03, -0.04], [-0.06, 0.23, 0.03], [0, 0.04, 0.15]]}, {"site": "H4", "mean": 0.17, "tensor": [[0.14, -0.05, 0.02], [-0.08, 0.25, 0.02], [-0.03, 0.03, 0.11]]}, {"site": "F1", "mean": -0.72, "tensor": [[-0.75, -0.09, -0.63], [-0.09, -0.24, -0.09], [-0.63, -0.11, -1.18]]}, {"site": "F2", "mean": -0.71, "tensor": [[-0.38, -0.2, 0.31], [-0.19, -0.36, 0.42], [0.32, 0.52, -1.39]]}], "infrared_active_frequencies_cm-1": [72, 95, 106, 110, 143, 147, 166, 174, 201, 222, 247, 277, 288, 312, 328, 347, 429, 513, 638, 647, 659, 670, 745, 766, 778, 817, 869, 889, 912, 940, 970, 989, 1087, 1117, 1171, 1206, 1262, 1284, 1352, 1369, 1379, 1466, 1469, 1477, 1525, 1575, 1624, 3263, 3278, 3282, 3288], "permittivity_that_each_adds": [0.08, 0.07, 0.09, 0.08, 0.01, 0.05, 0.03, 0.03, 0.05, 0.03, 0.01, 0.04, 0.01, 0.0, 0.01, 0.02, 0.0, 0.01, 0.0, 0.0, 0.0, 0.01, 0.03, 0.02, 0.01, 0.03, 0.0, 0.01, 0.0, 0.0, 0.0, 0.02, 0.01, 0.0, 0.0, 0.0, 0.0, 0.0, 0.0, 0.0, 0.04, 0.0, 0.01, 0.0, 0.0, 0.0, 0.03, 0.0, 0.01, 0.0, 0.0], "other_optical_frequencies_cm-1": [54, 71, 99, 116, 121, 136, 165, 178, 197, 215, 238, 261, 287, 305, 383, 410, 445, 502, 527, 647, 659, 671, 765, 771, 779, 835, 852, 863, 892, 937, 968, 1042, 1087, 1120, 1122, 1175, 1212, 1283, 1354, 1387, 1399, 1468, 1524, 1575, 1603, 1640, 1673, 3264, 3279, 3281, 3289], "highest_polar_longitudinal_frequency_cm-1": 3312}, "ground_state": {"method": "r²SCAN+rVV10", "program": "dft", "energy_above_hull_meV_per_atom": 275, "magnetic_order": "ferromagnetic", "kind_of_order_is_decided_in_this_method": false}, "notes_on_the_results": {"notes": ["Of the 0.88 that the ions add to the mean permittivity, 0.09 comes from the vibration at 106 cm⁻¹ (kinetic energy 39% C, 26% F, 15% N and 14% Cu), 0.08 from that at 110 cm⁻¹ (34% C, 28% N, 16% Cu and 13% O) and 0.08 from that at 72 cm⁻¹ (33% C, 20% Cu, 17% F, 17% O and 11% N). The polar vibrations' mean frequency, weighted by what each adds and taken over inverse squares, is 141 cm⁻¹.", "The lowest optical vibration's kinetic energy is 44% C, 24% N, 14% O and 13% F, and the highest one's 91% H.", "The structure's symmetry forbids piezoelectricity.", "For comparison, the crystal was relaxed again and calculated wholly in PBEsol, with a U of 7 eV on Cu, without dispersion forces. Its volume there is 17.7% larger. Its gap on the k-mesh is then 1.93 eV. That gives a mean electronic permittivity of 2.54 and a static one of 3.32, with the lowest vibration at 38 cm⁻¹. That relaxation, and any run in PBEsol with phonons or Berry phases, count in this record's times, but not in its values.", "The remaining notes are on the crystal's structure and ground state.", "Its volume ends 7% smaller than in the measured structure from which it began. The calculation leaves out thermal and zero-point expansion.", "The magnetic order is undecided, since the lowest states are too close to rank with confidence. The spins lie 7.0 Å or more apart and hardly couple, so they would be paramagnetic at all but the lowest temperatures."]}, "run_times": {"this_property": ["r²SCAN+rVV10 finite-difference Γ-point phonons with their ground state (35 atoms, 48 k-points, spin-polarised): 21 min on 16 vCPUs (AMD EPYC).", "r²SCAN+rVV10 single point with Berry-phase polarisation, 106 runs (35 atoms, 4×4×4 k-mesh, spin-polarised): 16 to 58 s each on 16 vCPUs, summing to 45 min.", "HSE06 single point (35 atoms, 18 k-points, spin-polarised): 39 s on 16 vCPUs (AMD EPYC).", "HSE06 DFPT permittivity and Born charges with their ground state (35 atoms, 18 k-points, further k-points of its own for the field's response, spin-polarised): 6.2 min on 32 vCPUs (AMD EPYC).", "PBEsol+U single point, 2 runs (35 atoms, 36 k-points, spin-polarised): 9 to 11 s each on 16 vCPUs (AMD EPYC).", "PBEsol+U search for the lowest filling of the orbitals (35 atoms, 8 k-points, spin-polarised, light settings): 18 s on 4 vCPUs (AMD EPYC).", "PBEsol+U relaxation, 3 runs (35 atoms, spin-polarised): from 13 s (24 k-points, 2 steps) to 45 s (36 k-points, 19 steps) on 16 vCPUs (AMD EPYC), summing to 85 s.", "PBEsol+U single point with band energies, 3 runs (35 atoms, 96 k-points, spin-polarised): from 26 s (bands at 45 k-points) to 40 s (bands at 105 k-points) on 16 vCPUs (AMD EPYC), summing to 1.7 min.", "PBEsol+U DFPT Γ-point phonons, permittivity and Born charges with their ground state (35 atoms, 48 k-points, further k-points of its own for the field's response, spin-polarised): 5.1 min on 16 vCPUs (AMD EPYC).", "Together these used 23 vCPU-hours."]}}